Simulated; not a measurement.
{"formula": "W3TeO12", "space_group": "P1", "property": "surface energy and band edges", "of": {"face": "(0 0 1)", "terminations": ["half a plane of O, with 2 O at 1.53 Å, W at 1.72 Å and Te at 1.90 Å beneath it as cut", "half a plane of O, with 2 O at 1.52 Å and W at 1.83 Å beneath it as cut"]}, "method": {"name": "r²SCAN on a slab", "program": "dft"}, "notes": ["The cut leaves half of one plane on each side, and a face that ends in a whole plane can have very different values.", "The cut breaks 3.7 Te–O (1.92 Å) and 3.7 W–O (2.05 Å) bonds per nm², for the two new faces together.", "The slab's two sides differ, so its energy and stress are their means, and any pair of numbers is in the order of the terminations.", "The slab is bare and stoichiometric. A learned potential (PET-OMat) chose its cut.", "The values leave out spin–orbit coupling.", "The remaining notes are on the crystal's structure and ground state.", "The gap in r²SCAN is typically 20 to 30% too narrow, by our tests."], "caution": "Some of these results are doubtful; see the notes after them.", "structure": {"cell": {"a": 5.147, "b": 5.312, "c": 7.391, "alpha": 87.63, "beta": 89.99, "gamma": 89.99}, "sites": [["W", "1a", 0, 0, 0], ["W", "1a", 0.0048, 0.0465, 0.4999], ["W", "1a", 0.4928, 0.5005, 0.0239], ["Te", "1a", 0.4984, 0.5456, 0.5237], ["O", "1a", 0.0888, 0.0458, 0.2665], ["O", "1a", 0.2, 0.3328, 0.9785], ["O", "1a", 0.207, 0.7552, 0.5687], ["O", "1a", 0.2891, 0.2526, 0.5677], ["O", "1a", 0.2993, 0.8332, 0.9754], ["O", "1a", 0.4083, 0.5448, 0.2713], ["O", "1a", 0.5927, 0.5396, 0.7735], ["O", "1a", 0.7047, 0.2388, 0.066], ["O", "1a", 0.7095, 0.8349, 0.4736], ["O", "1a", 0.7893, 0.3345, 0.4745], ["O", "1a", 0.7969, 0.7386, 0.0647], ["O", "1a", 0.9082, 0.0383, 0.768]], "relaxed_in": "r²SCAN", "starting_structure": "a calculated one from the Materials Project", "slab": {"atoms": 48, "thickness_A": 22.2, "surface_cell": {"a": 5.15, "b": 5.31, "gamma": 90.0}}}, "values": {"mean_surface_energy_J_per_m2": null, "ionisation_energy_eV": null, "electron_affinity_eV": null}, "ground_state": {"method": "r²SCAN", "program": "dft", "energy_above_hull_meV_per_atom": 15, "magnetic_order": "none"}, "notes_on_the_results": {"notes": ["As cut, the slab has an electric field inside, from a polar cut or from charge that passes between its sides, and it wasn't relaxed. Another termination of this face needn't have one. Such a field tilts a slab's levels, and makes its energy depend on its thickness. So its figures are unreliable, and none is given as a value."], "on_the_method": {"known_error": "None applies, since it gives no value."}}, "run_times": {"this_property": ["The learned potential PET-OMat, first guess at the structure, which DFT may not use (16 atoms): 10 s on 4 vCPUs (Intel Xeon).", "The learned potential PET-OMat, screening and relaxations of candidate slabs, 5 runs (at most 128 atoms): from 3.2 min (1 face) to 17 min (13 faces) on 16 vCPUs, summing to 40 min.", "r²SCAN single point, 22 runs: from 9 s (32 atoms, 12 k-points, cell with vacuum) to 6.9 min (192 atoms, 24 k-points, cell with vacuum) on 16 vCPUs (AMD EPYC), summing to 33 min.", "r²SCAN single point, 5 runs: from 16 s (16 atoms, 60 k-points) to 23 s (32 atoms, 6 k-points, cell with vacuum) on 4 vCPUs (AMD EPYC), summing to 1.7 min.", "r²SCAN relaxation in a fixed cell, 5 runs (cell with vacuum): from 23 s (32 atoms, 12 k-points, 9 steps) to 2.9 min (48 atoms, 15 k-points, 10 steps) on 16 vCPUs, summing to 7.0 min.", "r²SCAN single point with band energies (48 atoms, 12 k-points, bands at 29 k-points, cell with vacuum): 55 s on 16 vCPUs (AMD EPYC).", "r²SCAN single point with band energies, 2 runs (16 atoms, bands at 1 k-point): 15 s (32 k-points) and 20 s (54 k-points) on 4 vCPUs (AMD EPYC).", "HSE06 single point, 3 runs: from 25 s (16 atoms, 54 k-points) to 71 s (32 atoms, 12 k-points, cell with vacuum) on 16 vCPUs (AMD EPYC), summing to 2.4 min.", "Together these used 22 vCPU-hours.", "These runs were for 6 cuts of its faces together."]}}